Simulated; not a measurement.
{"formula": "Ti2Ni4Ga3", "space_group": "C2/m", "property": "plasma frequency and Fermi velocity", "method": {"name": "r²SCAN", "program": "The DFT code and BoltzTraP2 26.3.1", "known_error": "In our tests on 28 metals, its plasma frequencies missed the measured ones by 13% in the median and were mostly too high, most of all in the magnets Fe and FeSn, at 1.7 and 2.6 times the measured."}, "notes": ["BoltzTraP2 interpolated the bands from 1234 irreducible k-points. The sums over the Fermi surface are at 300 K, without spin–orbit coupling. The plasma frequency is Drude's, unscreened. All electrons are taken to have one mean free path λ, which isn't calculated. Correlations that make electrons heavier are left out."], "structure": {"cell": {"a": 7.275, "b": 4.185, "c": 7.791, "beta": 98.76}, "sites": [["Ti", "4i", 0.3683, 0, 0.2238], ["Ni", "4i", 0.0477, 0, 0.3299], ["Ni", "4i", 0.3121, 0, 0.9099], ["Ga", "2a", 0, 0, 0], ["Ga", "4i", 0.2713, 0, 0.5961]], "relaxed_in": "r²SCAN", "starting_structure": "a calculated one from the Alexandria database"}, "values": {"plasma_frequency_eV": 2.57, "rms_fermi_velocity_1e5_m_per_s": 2.38, "resistivity_times_mean_free_path_1e-16_ohm_m2": 19.7, "lowest_plasma_frequency_eV": 2.49, "highest_plasma_frequency_eV": 2.64, "resistivity_times_mean_free_path_along_best_axis_1e-16_ohm_m2": 18.1, "resistivity_times_mean_free_path_along_worst_axis_1e-16_ohm_m2": 20.8}, "ground_state": {"method": "r²SCAN", "program": "dft", "energy_above_hull_meV_per_atom": 72, "magnetic_order": "none"}, "notes_on_the_results": {"notes": ["The plasma frequency is 2.64 eV at 3° from the normal to the ab plane, 2.56 along b and 2.49 at 3° from a, with a root mean square of 2.57. On their own k-mesh, these sums have 0.58 states per eV and atom at the Fermi level.", "The resistivity times λ is 18.1 × 10⁻¹⁶ Ω m² at 19° from the normal to the ab plane, 20.3 along b and 20.8 at 19° from a, with a harmonic mean of 19.7."]}, "run_times": {"this_property": ["r²SCAN single point with band energies, 5 runs (9 atoms, 384 k-points): from 9 s (bands at 320 k-points) to 14 s (bands at 1,234 k-points) on 16 vCPUs, summing to 56 s.", "BoltzTraP2, band interpolation and Boltzmann transport, 3 runs (9 atoms, 6 bands): from 3 s (168 irreducible k-points) to 9 s (1,234 irreducible k-points) on 4 vCPUs (AMD EPYC), summing to 16 s.", "Together these used 16 vCPU-minutes."]}}